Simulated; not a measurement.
{"formula": "Cu2Te2O5Cl2", "space_group": "P-4", "property": "shifts of the vibrations at Γ with pressure", "method": {"name": "harmonic modes at Γ, from force constants by displacements in r²SCAN, in cells with 2% less and more volume, with the shape and atoms relaxed, in the same magnetic order", "program": "The DFT code, with our own scripts for the modes and their slopes", "known_error": "We haven't tested a magnet's slopes against measurement, but in 14 insulators without moments, half of 62 measured slopes, all under 10 cm⁻¹ per GPa, were met within 0.4."}, "notes": ["A Grüneisen parameter is −d ln ν/d ln V, and a slope is that times the frequency over the bulk modulus, both at zero pressure and 0 K.", "In our tests, two codes' Grüneisen parameters differed by up to 0.15 for lines above 170 cm⁻¹, and mostly by up to 0.4 for those from 90 to 150, and none under 90 was compared. For a line near 90 cm⁻¹ that pressure softens fast, they were −5.9 and −4.4.", "Polar modes are taken at their transverse frequencies.", "The values leave out spin–orbit coupling.", "The remaining notes are on the crystal's structure and ground state.", "r²SCAN can choose the wrong magnetic order, or give one to a crystal that really has none."], "caution": "The crystal's structure or ground state is in some doubt; see the notes after the results.", "structure": {"cell": {"a": 7.695, "c": 6.322}, "sites": [["Cu", "4h", 0.0419, 0.2286, 0.1543], ["Te", "4h", 0.1454, 0.3256, 0.6391], ["Cl", "4h", 0.2698, 0.4044, 0.1845], ["O", "2g", 0, 0.5, 0.7733], ["O", "4h", 0.0302, 0.7331, 0.4442], ["O", "4h", 0.0799, 0.1678, 0.8579]], "relaxed_in": "r²SCAN", "starting_structure": "a measured one from the Crystallography Open Database"}, "values": {"highest_mode_slope_cm-1_per_GPa": -0.1, "highest_mode_gruneisen_parameter": 0.0, "least_gruneisen_parameter_of_modes_from_50_cm-1": -0.28, "modes": [{"frequency_cm-1": 52, "symmetry": "A", "allowed_in": "Raman", "gruneisen_parameter": 2.3, "slope_cm-1_per_GPa": 4.6, "kinetic_energy_and_motion": "Cl 59%, Cu 23%"}, {"frequency_cm-1": 62, "symmetry": "E", "allowed_in": "Raman and infrared", "gruneisen_parameter": 0.4, "slope_cm-1_per_GPa": 1.0, "kinetic_energy_and_motion": "Te 57%, Cl 17%, Cu 16%"}, {"frequency_cm-1": 76, "symmetry": "B", "allowed_in": "Raman and infrared", "gruneisen_parameter": 2.5, "slope_cm-1_per_GPa": 7.5, "kinetic_energy_and_motion": "Cl 44%, O 30%, Cu 16%"}, {"frequency_cm-1": 78, "symmetry": "E", "allowed_in": "Raman and infrared", "gruneisen_parameter": 2.3, "slope_cm-1_per_GPa": 7.0, "kinetic_energy_and_motion": "Cl 62%, Te 23%"}, {"frequency_cm-1": 84, "symmetry": "B", "allowed_in": "Raman and infrared", "gruneisen_parameter": 1.9, "slope_cm-1_per_GPa": 6.2, "kinetic_energy_and_motion": "Cl 52%, Cu 38%"}, {"frequency_cm-1": 87, "symmetry": "A", "allowed_in": "Raman", "gruneisen_parameter": 0.9, "slope_cm-1_per_GPa": 3.2, "kinetic_energy_and_motion": "Te 39%, Cl 25%, Cu 18%"}, {"frequency_cm-1": 88, "symmetry": "E", "allowed_in": "Raman and infrared", "gruneisen_parameter": 0.8, "slope_cm-1_per_GPa": 2.7, "kinetic_energy_and_motion": "Te 30%, Cl 28%, Cu 25%"}, {"frequency_cm-1": 92, "symmetry": "B", "allowed_in": "Raman and infrared", "gruneisen_parameter": 0.7, "slope_cm-1_per_GPa": 2.6, "kinetic_energy_and_motion": "Te 52%, Cu 26%"}, {"frequency_cm-1": 106, "symmetry": "A", "allowed_in": "Raman", "gruneisen_parameter": 0.4, "slope_cm-1_per_GPa": 1.8, "kinetic_energy_and_motion": "Cu 58%, Cl 22%"}, {"frequency_cm-1": 119, "symmetry": "E", "allowed_in": "Raman and infrared", "gruneisen_parameter": 0.9, "slope_cm-1_per_GPa": 4.0, "kinetic_energy_and_motion": "Cu 39%, Cl 34%, Te 20%"}, {"frequency_cm-1": 120, "symmetry": "A", "allowed_in": "Raman", "gruneisen_parameter": 0.9, "slope_cm-1_per_GPa": 4.3, "kinetic_energy_and_motion": "Te 43%, Cu 24%, O 19%"}, {"frequency_cm-1": 126, "symmetry": "A", "allowed_in": "Raman", "gruneisen_parameter": 2.0, "slope_cm-1_per_GPa": 9.8, "kinetic_energy_and_motion": "Cl 75%"}, {"frequency_cm-1": 127, "symmetry": "B", "allowed_in": "Raman and infrared", "gruneisen_parameter": 1.0, "slope_cm-1_per_GPa": 5.0, "kinetic_energy_and_motion": "Cl 71%"}, {"frequency_cm-1": 132, "symmetry": "E", "allowed_in": "Raman and infrared", "gruneisen_parameter": 1.1, "slope_cm-1_per_GPa": 5.9, "kinetic_energy_and_motion": "Cl 40%, Te 31%, Cu 23%"}, {"frequency_cm-1": 151, "symmetry": "B", "allowed_in": "Raman and infrared", "gruneisen_parameter": 0.7, "slope_cm-1_per_GPa": 4.1, "kinetic_energy_and_motion": "Te 42%, O 26%, Cu 19%"}, {"frequency_cm-1": 156, "symmetry": "A", "allowed_in": "Raman", "gruneisen_parameter": 0.5, "slope_cm-1_per_GPa": 2.9, "kinetic_energy_and_motion": "Te 62%, Cu 21%"}, {"frequency_cm-1": 158, "symmetry": "E", "allowed_in": "Raman and infrared", "gruneisen_parameter": 0.6, "slope_cm-1_per_GPa": 3.7, "kinetic_energy_and_motion": "Te 28%, Cu 25%, Cl 24%"}, {"frequency_cm-1": 169, "symmetry": "B", "allowed_in": "Raman and infrared", "gruneisen_parameter": 0.3, "slope_cm-1_per_GPa": 2.1, "kinetic_energy_and_motion": "Cu 32%, Te 31%, Cl 30%"}, {"frequency_cm-1": 182, "symmetry": "A", "allowed_in": "Raman", "gruneisen_parameter": 0.47, "slope_cm-1_per_GPa": 3.4, "kinetic_energy_and_motion": "Te 52%, Cu 23%"}, {"frequency_cm-1": 183, "symmetry": "E", "allowed_in": "Raman and infrared", "gruneisen_parameter": 0.5, "slope_cm-1_per_GPa": 3.6, "kinetic_energy_and_motion": "O 61%"}, {"frequency_cm-1": 209, "symmetry": "E", "allowed_in": "Raman and infrared", "gruneisen_parameter": -0.28, "slope_cm-1_per_GPa": -2.3, "kinetic_energy_and_motion": "O 53%, Cu 27%"}, {"frequency_cm-1": 217, "symmetry": "A", "allowed_in": "Raman", "gruneisen_parameter": 0.0, "slope_cm-1_per_GPa": 0.0, "kinetic_energy_and_motion": "O 46%, Cu 32%"}, {"frequency_cm-1": 219, "symmetry": "B", "allowed_in": "Raman and infrared", "gruneisen_parameter": 0.08, "slope_cm-1_per_GPa": 0.7, "kinetic_energy_and_motion": "Cu 44%, O 28%, Te 20%"}, {"frequency_cm-1": 249, "symmetry": "B", "allowed_in": "Raman and infrared", "gruneisen_parameter": 0.07, "slope_cm-1_per_GPa": 0.7, "kinetic_energy_and_motion": "O 56%, Te 33%"}, {"frequency_cm-1": 260, "symmetry": "E", "allowed_in": "Raman and infrared", "gruneisen_parameter": -0.01, "slope_cm-1_per_GPa": -0.1, "kinetic_energy_and_motion": "O 79%"}, {"frequency_cm-1": 277, "symmetry": "A", "allowed_in": "Raman", "gruneisen_parameter": 0.1, "slope_cm-1_per_GPa": 1.1, "kinetic_energy_and_motion": "O 51%, Cu 26%"}, {"frequency_cm-1": 286, "symmetry": "A", "allowed_in": "Raman", "gruneisen_parameter": 0.56, "slope_cm-1_per_GPa": 6.3, "kinetic_energy_and_motion": "O 48%, Cl 35%"}, {"frequency_cm-1": 294, "symmetry": "B", "allowed_in": "Raman and infrared", "gruneisen_parameter": 0.32, "slope_cm-1_per_GPa": 3.6, "kinetic_energy_and_motion": "Cl 39%, O 33%, Cu 28%"}, {"frequency_cm-1": 296, "symmetry": "E", "allowed_in": "Raman and infrared", "gruneisen_parameter": 0.21, "slope_cm-1_per_GPa": 2.4, "kinetic_energy_and_motion": "Cl 42%, O 32%, Cu 23%"}, {"frequency_cm-1": 336, "symmetry": "E", "allowed_in": "Raman and infrared", "gruneisen_parameter": 0.13, "slope_cm-1_per_GPa": 1.7, "kinetic_energy_and_motion": "Cu 42%, O 36%"}, {"frequency_cm-1": 349, "symmetry": "B", "allowed_in": "Raman and infrared", "gruneisen_parameter": 0.34, "slope_cm-1_per_GPa": 4.6, "kinetic_energy_and_motion": "O 45%, Cu 33%"}, {"frequency_cm-1": 355, "symmetry": "A", "allowed_in": "Raman", "gruneisen_parameter": 0.46, "slope_cm-1_per_GPa": 6.4, "kinetic_energy_and_motion": "Cu 46%, O 33%, Cl 16%"}, {"frequency_cm-1": 414, "symmetry": "A", "allowed_in": "Raman", "gruneisen_parameter": 0.27, "slope_cm-1_per_GPa": 4.4, "kinetic_energy_and_motion": "O 89%"}, {"frequency_cm-1": 437, "symmetry": "B", "allowed_in": "Raman and infrared", "gruneisen_parameter": 0.75, "slope_cm-1_per_GPa": 12.8, "kinetic_energy_and_motion": "O 84%"}, {"frequency_cm-1": 450, "symmetry": "E", "allowed_in": "Raman and infrared", "gruneisen_parameter": 0.33, "slope_cm-1_per_GPa": 5.8, "kinetic_energy_and_motion": "O 89%; stretches Cu–O"}, {"frequency_cm-1": 466, "symmetry": "A", "allowed_in": "Raman", "gruneisen_parameter": 0.47, "slope_cm-1_per_GPa": 8.6, "kinetic_energy_and_motion": "O 81%; stretches Cu–O"}, {"frequency_cm-1": 466, "symmetry": "B", "allowed_in": "Raman and infrared", "gruneisen_parameter": 0.2, "slope_cm-1_per_GPa": 3.7, "kinetic_energy_and_motion": "O 85%; stretches Cu–O"}, {"frequency_cm-1": 479, "symmetry": "E", "allowed_in": "Raman and infrared", "gruneisen_parameter": 0.68, "slope_cm-1_per_GPa": 12.8, "kinetic_energy_and_motion": "O 85%; stretches Cu–O"}, {"frequency_cm-1": 491, "symmetry": "A", "allowed_in": "Raman", "gruneisen_parameter": 0.99, "slope_cm-1_per_GPa": 19.0, "kinetic_energy_and_motion": "O 91%; stretches Cu–O"}, {"frequency_cm-1": 526, "symmetry": "B", "allowed_in": "Raman and infrared", "gruneisen_parameter": 0.77, "slope_cm-1_per_GPa": 15.8, "kinetic_energy_and_motion": "O 89%; stretches Cu–O"}, {"frequency_cm-1": 615, "symmetry": "B", "allowed_in": "Raman and infrared", "gruneisen_parameter": 0.39, "slope_cm-1_per_GPa": 9.5, "kinetic_energy_and_motion": "O 90%; stretches Te–O"}, {"frequency_cm-1": 630, "symmetry": "E", "allowed_in": "Raman and infrared", "gruneisen_parameter": 0.2, "slope_cm-1_per_GPa": 4.9, "kinetic_energy_and_motion": "O 92%; stretches Te–O"}, {"frequency_cm-1": 645, "symmetry": "E", "allowed_in": "Raman and infrared", "gruneisen_parameter": 0.27, "slope_cm-1_per_GPa": 6.8, "kinetic_energy_and_motion": "O 94%; stretches Te–O"}, {"frequency_cm-1": 662, "symmetry": "A", "allowed_in": "Raman", "gruneisen_parameter": -0.05, "slope_cm-1_per_GPa": -1.3, "kinetic_energy_and_motion": "O 92%; stretches Te–O"}, {"frequency_cm-1": 719, "symmetry": "A", "allowed_in": "Raman", "gruneisen_parameter": 0.31, "slope_cm-1_per_GPa": 8.8, "kinetic_energy_and_motion": "O 94%; stretches Te–O"}, {"frequency_cm-1": 730, "symmetry": "B", "allowed_in": "Raman and infrared", "gruneisen_parameter": -0.08, "slope_cm-1_per_GPa": -2.2, "kinetic_energy_and_motion": "O 94%; stretches Te–O"}, {"frequency_cm-1": 754, "symmetry": "E", "allowed_in": "Raman and infrared", "gruneisen_parameter": 0.0, "slope_cm-1_per_GPa": -0.1, "kinetic_energy_and_motion": "O 94%; stretches Te–O"}], "bulk_modulus_GPa": 25, "percent_change_of_axes_for_1_percent_of_volume": {"a": 0.46, "c": 0.08}}, "ground_state": {"method": "r²SCAN", "program": "dft", "energy_above_hull_meV_per_atom": 0, "magnetic_order": "antiferromagnetic"}, "notes_on_the_results": {"notes": ["A separate calculation of its harmonic spectrum, by frozen waves, found no imaginary mode at its own wavevectors.", "The remaining notes are on the crystal's structure and ground state.", "Without a U, the gap in r²SCAN of a compound with moments on an open d shell can be several times too narrow."]}, "run_times": {"this_property": ["r²SCAN relaxation in a fixed cell, 5 runs (44 atoms, 4×4×4 k-mesh, spin-polarised): from 58 s (4 steps) to 2.1 min (6 steps) on 16 vCPUs (AMD EPYC), summing to 8.0 min.", "r²SCAN finite-difference Γ-point phonons with their ground state, 3 runs (44 atoms, 3×3×3 k-mesh, spin-polarised): 14 to 41 min each on 16 vCPUs, summing to 84 min.", "Together these used 25 vCPU-hours."]}}